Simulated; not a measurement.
{"formula": "Cs4TlPu3O12", "space_group": "I4/mmm", "property": "magnetic ground state among collinear orders", "method": {"name": "r²SCAN+U (U = 1 eV on Pu)", "program": "dft", "known_error": "Our tests don't give its error for the magnetic order of a compound of Np or Pu, and it can choose the wrong order, or give one to a crystal that really has none."}, "notes": ["The moments are spins alone, and a site's is that within a sphere whose radius is about 0.4 of its atom's shortest bond.", "A label such as Pu2 counts that element's sites, in the structure's order.", "The values with spin–orbit coupling rest on a further run, with no atom moved and the spins started along c. All the others leave it out. A small change in an actinide's spin doesn't show that the coupling matters little.", "The moments on plutonium are the spins alone, without the orbital moment, which opposes the spin and is usually as large or larger. The real moments on plutonium, and their order, may be quite different, or they may vanish.", "With spin–orbit coupling a gap in r²SCAN+U is usually too narrow, so it needn't be nearer the real one than the gap without.", "With a U, an order of the f orbitals can distort a crystal far more than it really does."], "caution": "Some of these results are doubtful; see the notes after them.", "structure": {"cell": {"a": 9.021, "c": 8.944}, "sites": [["Cs", "8f", 0.25, 0.25, 0.25], ["Tl", "2a", 0, 0, 0], ["Pu", "2b", 0, 0, 0.5], ["Pu", "4c", 0, 0.5, 0], ["O", "4d", 0, 0.5, 0.25], ["O", "4e", 0, 0, 0.2963], ["O", "8i", 0.2955, 0, 0], ["O", "8j", 0.2274, 0.5, 0]], "relaxed_in": "r²SCAN+U (U = 1 eV on Pu)", "starting_structure": "a calculated one from the Alexandria database"}, "values": {"magnetic_order": "ferrimagnetic", "kind_of_order_is_decided_in_this_method": false, "net_moment_μB_per_formula_unit": 3.0, "magnetisation_T": 0.096, "site_moments_μB": {"Pu2": [1.18, -1.11], "Pu1": 2.47, "O4": [0.08, -0.11], "O3": [0.06, -0.06], "O2": -0.14}, "with_spin_orbit": {"sizes_of_spin_moments_μB": {"Pu": {"from": 0.99, "to": 2.35}}, "net_spin_moment_μB_per_formula_unit": 2.89}, "without_it_on_the_same_k_points": {"sizes_of_spin_moments_μB": {"Pu": {"from": 1.11, "to": 2.47}}, "net_spin_moment_μB_per_formula_unit": 3.0}, "list_of_orders": [{"order": "spins opposed in all of the Pu2–Pu2 pairs at 4.47 Å, none of the Pu1–Pu2 pairs at 4.51 Å and none of the Pu2–Pu2 pairs at 6.38 Å", "energy_meV_per_magnetic_atom": -4.9}, {"order": "spins opposed in all of the Pu2–Pu2 pairs at 4.47 Å, half of the Pu1–Pu2 pairs at 4.51 Å and half of the Pu2–Pu2 pairs at 6.38 Å", "energy_meV_per_magnetic_atom": -3.7}, {"order": "the ground state's order (spins opposed in all of the Pu2–Pu2 pairs at 4.47 Å, half of the Pu1–Pu2 pairs at 4.51 Å and all of the Pu2–Pu2 pairs at 6.38 Å)", "energy_meV_per_magnetic_atom": -3.3}, {"order": "parallel spins", "energy_meV_per_magnetic_atom": 0}]}, "ground_state": {"method": "r²SCAN+U", "program": "dft", "energy_above_hull_meV_per_atom": 58}, "notes_on_the_results": {"notes": ["By their coarse meshes of k-points, the list's energies can be several meV off.", "The crystal's relaxation began in space group Im-3m with 20 atoms in the primitive cell, and didn't keep that symmetry.", "The magnetic order is undecided, since most of the net moment is that of Pu spins, alone or in chains or layers, on which the other spins' couplings largely cancel, and no order was obtained that differs only in that these alternate. The values are for the one that ends lowest. Spins are opposed in all of the Pu2–Pu2 pairs at 4.47 Å and in half of the Pu1–Pu2 pairs at 4.51 Å. The pairs that O bridges at over 140° are Pu–O–Pu at 4.47 Å (180°), all opposed.", "This is the lowest state found from nine collinear starts. The list's distances and energies, per Pu, are from rougher runs with fewer k-points, on the structure relaxed from parallel spins. With the two compared states relaxed and with the full k-points, this state lies 7.7 meV per Pu below parallel spins. The order that is lowest in the list ends 2.8 meV per Pu above this one. The list leaves out further states, from −1.8 up.", "The electrons with a U may settle in several states, and this is the lowest that a search found in this cell. The orbitals with a U have less symmetry than the starting structure, and the atoms were free to follow. A run that starts from free atoms' orbitals, with high parallel spins, ends instead in a metal. That lies 9 meV per atom above the lowest state that a search of the orbitals finds, with both on a starting guess that a learned potential had relaxed and DFT hadn't."]}}